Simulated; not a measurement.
{"formula": "BaYCuTe2Se", "space_group": "Cmcm", "property": "point defect", "of": {"defect": "Mg on Y's site"}, "method": {"name": "HSE06 supercell at one k-point, with the atoms held where r²SCAN+rVV10 left them after a search in PBEsol, and corrected for its size", "program": "VASP 6.6.1, with our DFT code for the band gap and the permittivities, and pydefect 0.10.1 for the correction"}, "notes": ["Charges from +1 to −1 were calculated, in a supercell of 48 atoms whose images lie 9.8 Å apart. There, at one mean-value k-point, away from Γ, VASP relaxed eight defect structures with PBEsol, and then, with r²SCAN+rVV10, the best at each charge that the defect held. A relaxation stops, often at its first step in the second functional, once it is predicted to gain under 4 meV more in the first or 8 meV in the second, and that gain is counted. One that runs out of steps may have up to 50 meV left. The size correction (after Kumagai and Oba) uses a static permittivity of 13.5 to 15.3 by axis.", "Only the nearest neighbours are listed, so longer bonds may be left out.", "A shallow level's depth isn't the hybrid's own, since the model takes its mass and permittivity from the study in r²SCAN.", "The remaining notes are on the crystal's structure and ground state.", "r²SCAN+rVV10 puts Cu's and Ag's filled d levels too high, so such a compound's gap is typically 0.6 to 1.1 eV too narrow, and can close.", "With spin–orbit coupling a gap in r²SCAN+rVV10 is usually too narrow, so it needn't be nearer the real one than the gap without."], "structure": {"cell": {"a": 4.327, "b": 14.663, "c": 10.849}, "sites": [["Ba", "4c", 0, 0.2693, 0.25], ["Y", "4a", 0, 0, 0], ["Cu", "4c", 0, 0.5293, 0.25], ["Te", "8f", 0, 0.3595, 0.5609], ["Se", "4c", 0, 0.9383, 0.25]], "relaxed_in": "r²SCAN+rVV10", "starting_structure": "a calculated one from the Open Quantum Materials Database"}, "values": {"host_band_gap_eV": 1.27, "stable_charges": [0, -1], "transition_levels": [{"charges": "0/-1", "above_valence_band_eV": 0.03, "below_conduction_band_eV": 1.24, "kind": "shallow acceptor"}]}, "ground_state": {"method": "r²SCAN+rVV10", "program": "our DFT code", "energy_above_hull_meV_per_atom": 0, "magnetic_order": "none"}, "notes_on_the_results": {"notes": ["VASP then ran HSE06 on two of the defect's structures and on the perfect cell, with the atoms held. Those are the states that were stable in r²SCAN or might become so, and the hybrid hasn't tested any other charge. The valence-band top is the perfect cell's highest level, moved by r²SCAN's step from its k-point to the true top, and the gap of 1.3 eV is HSE06's by our DFT code. These values leave out spin–orbit coupling, which narrows the ground state's gap by 0.14 eV.", "As the Fermi level rises through the gap, the defect's charge goes from 0 to −1. (0/−1) is shallow: no deeper state of its hole was found, and a hydrogen-like model with a calculated band mass of 0.46 free-electron masses binds it by roughly 0.03 eV. No positive state was found to be stable in the gap.", "Counting from the valence-band top, the study from r²SCAN+rVV10's energies, in the same gap, has (0/−1) shallow, about 0.03 eV from the valence-band top by a hydrogen-like model.", "At a charge of −1, it has 2 Se at 2.78 Å and 4 Te at 2.98 Å, where Y had 2 Se at 2.86 Å and 4 Te at 3.06 Å."], "on_the_method": {"known_error": "Only two deep acceptors' levels were checked, which were 0.06 and 0.13 eV deeper than measured."}}, "run_times": {"this_property": ["Our DFT code, r²SCAN single point, 2 runs (12 atoms): 13 s (48 k-points) and 18 s (120 k-points) on 4 vCPUs (AMD EPYC).", "Our DFT code, r²SCAN single point with band energies (12 atoms, 80 k-points, bands at 71 k-points): 13 s on 16 vCPUs (AMD EPYC).", "Our DFT code, r²SCAN single point with band energies (12 atoms, 80 k-points, bands at 15 k-points): 19 s on 4 vCPUs (AMD EPYC).", "Our DFT code, HSE06 single point with band energies (12 atoms, 60 k-points, bands at 2 k-points): 3.5 min on 16 vCPUs (Intel Xeon).", "Our DFT code, HSE06 single point (12 atoms, 60 k-points): 2.0 min on 16 vCPUs (Intel Xeon).", "Our DFT code, r²SCAN single point with band energies (12 atoms, 81 k-points, bands at 4 k-points): 17 s on 4 vCPUs (Intel Xeon).", "Our DFT code, r²SCAN DFPT Γ-point phonons, permittivity and Born charges with their ground state (12 atoms, 80 k-points, 240-point k-mesh for the density and further k-points of its own for the field's response): 2.9 min on 16 vCPUs (Intel Xeon).", "pydefect, finite-size charge corrections, 11 runs: 2 to 4 s each on 4 vCPUs (AMD EPYC), summing to 27 s.", "Its runs, timed or not, include those on the perfect crystal, and the semilocal search for the defect's structures."]}}